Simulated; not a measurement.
{"material": "A monolayer of NbOFCl (Cl and F on alternate bridges, with the metals paired across Cl), of NbOI₂'s type", "series": ["Monolayers of NbOI₂'s type, with X, Cl and F (Cl and F on alternate bridges, with the metals paired across Cl): the element X changes", "Monolayers of NbOI₂'s type, with Nb, Cl and X (Cl and X on alternate bridges, with the metals paired across Cl): the element X changes"], "method": "Plane-wave PAW DFT in VASP, with static nuclei and a dipole correction, for a free-standing layer. It's relaxed in r²SCAN+rVV10 at 700 eV and 8×6 k-points, and everything is relaxed again in each of r²SCAN, PBEsol and LDA. The polar form's lattice is relaxed. HSE06 gives single points on the r²SCAN+rVV10 structures, at 450 eV and 6×4 k-points. Levels are generalised Kohn–Sham ones, on the mesh and the lines of symmetry, or for HSE06 on its mesh and at the main method's edges and valleys. Spin–orbit coupling is left out unless it's named, and starts with spin were tried in r²SCAN+rVV10. The layer's type of structure is assumed, and it may never have been made in that form. The polar form is tested by shaking it and relaxing it again without symmetry, in one cell. A reversal is the same in every cell, on the polar form's lattice. Its path is a climbing-image elastic band without symmetry, by way of the lowest of several forms that lie midway between the polarities. Any other of those that lies under that band's top gets a band too, and the lowest top, to within 1%, is the barrier. It's tested for a lower way beside it, by its curvatures or, if it's a midway form, by a shake. HSE06's barrier is only the highest of its energies at the summits and wells of r²SCAN+rVV10's path, and not its own saddle's. Real layers switch by nuclei and moving walls, so the barrier gives no coercive field or Curie temperature. The FFT grids are set by hand, so that compared runs share them, and VASP warns wherever one is under its accurate size.", "definitions": "The layer has metal–oxygen chains along x, which halogens bridge along y, in a rectangular cell of 8 atoms. Its polar shift is the metals' along x, from midway between their oxygens. The pairing is the difference between the long and short metal–metal distances along y. The polarisation is the dipole per area, from Berry phases on the straight way from no shift, and the effective charge is a metal's share of that dipole over the shift. The barrier is the top of the path over the polar form, with that form's lattice held.", "known_errors": ["Against measurements, r²SCAN+rVV10's mean absolute error, as a share of their mean, is 0.4% for lattice constants (16 values; 8% in changes between like cases, with 15 of 16 the right way; mark met); 21% for polar displacements in the types of NbOI₂ and CuInP₂S₆ (8 values, mostly too low; 33% in changes between like cases, with 5 of 5 the right way; mark missed); 5% for the metals' pairing in NbOI₂'s type (3 values, mostly too high; 16% in changes between like cases, with 3 of 3 the right way; mark met); and it's right on whether one cell is polar, antipolar or centred for 17 of 17 compounds (mark met). The marks are our own, and were set beforehand. Nearly all those measurements are of bulk crystals, and some at room temperature. They don't include the lattices of SnS, SnSe, GeS or GeSe, on which the methods differ far more.", "Polarisations and barriers weren't checked against measurements. In an early sample of these monolayers, r²SCAN+rVV10's barriers differ from the RPA's by 4.6% (4 cases, mostly above, and 8% at worst). A barrier depends steeply on the lattice. Repeats with other shakes and four times the search found no lower form, and moved the relaxed barriers by up to 0.2 meV a cell in SnS, GeSe and In₂Se₃, and 2.5 meV (0.9%) in CuInP₂S₆.", "In an early sample, Quantum ESPRESSO differs from VASP by 0.1% (2 cases, mostly below, and 0.8% at worst) in the polarisation, and 3.0% (2 cases, and 47% at worst) in the barrier. Each such percentage is the sum of the differences' sizes over the sum of the values'. A later case can differ by more than the sample's worst.", "Band edges and gaps weren't checked against measurements. These methods' gaps, HSE06's included, are usually under a free layer's quasiparticle gap."], "verdict": {"r²SCAN+rVV10": "The polar form is a local minimum.", "r²SCAN": "The polar form is a local minimum.", "PBEsol": "The polar form is a local minimum.", "LDA": "It has no polar well along x. When shaken it falls by 1.1 meV a cell, to a form whose shift is 0.00 Å in size. So no barrier is given.", "methods_agree_on_whether_it_has_a_stable_polar_form": "no", "lower_forms": "Another form, listed below or met on the path of reversal, lies under it by at least 18 meV a cell in r²SCAN+rVV10, 20 meV a cell in r²SCAN, 15 meV a cell in PBEsol and 6 meV a cell in LDA."}, "form_relaxed_from_a_polar_start": {"r²SCAN+rVV10": {"lattice_A": [3.855, 6.227], "thickness_A": 3.9, "polar_shift_A": 0.104, "pairing_A": 0.407}, "r²SCAN": {"lattice_A": [3.868, 6.249], "thickness_A": 3.89, "polar_shift_A": 0.118, "pairing_A": 0.409}, "PBEsol": {"lattice_A": [3.858, 6.225], "thickness_A": 3.85, "polar_shift_A": 0.103, "pairing_A": 0.393}, "LDA": {"lattice_A": [3.809, 6.184], "thickness_A": 3.82, "polar_shift_A": 0.025, "pairing_A": 0.382}, "r²SCAN+rVV10_bonds_A": ["Nb: 1 O at 1.82, 1 O at 2.03, 2 F at 2.10, 2 Cl at 2.43"], "polarisation_pC_per_m": {"r²SCAN+rVV10": 138.0, "r²SCAN": 153.0, "PBEsol": 140.0, "HSE06": 135.0}, "effective_charge_e": {"r²SCAN+rVV10": 9.9, "r²SCAN": 9.8, "PBEsol": 10.2, "HSE06": 9.7}, "gap_eV": {"r²SCAN+rVV10": 0.918, "r²SCAN": 0.931, "PBEsol": 0.597, "PBEsol with spin–orbit coupling": 0.595, "LDA": 0.431, "HSE06": 1.741}, "valence_and_conduction_edges_against_the_vacuum_above_eV": {"r²SCAN+rVV10": [-5.951, -5.033], "r²SCAN": [-5.932, -5.001], "PBEsol": [-5.631, -5.034], "PBEsol with spin–orbit coupling": [-5.632, -5.037], "LDA": [-5.803, -5.372], "HSE06": [-6.488, -4.748]}, "their_places": {"r²SCAN+rVV10": ["X", "Y"], "PBEsol with spin–orbit coupling": ["X", "Y"], "HSE06": ["X", "Y"]}}, "other_forms'_energies_on_that_lattice_meV_per_cell": {"with no polar shift": {"r²SCAN+rVV10": 23.96, "r²SCAN": 37.59, "PBEsol": 23.09, "LDA": 0.09, "HSE06": 55.63}, "with the cell's two metals shifted opposite ways": {"r²SCAN+rVV10": -4.7, "r²SCAN": -5.97, "PBEsol": -4.33, "LDA": -0.39}, "antipolar, with alternate rows of cells reversed": {"r²SCAN+rVV10": -10.3, "r²SCAN": -11.9, "PBEsol": -7.8}}, "other_forms'_energies_on_their_own_lattices_meV_per_cell": {"with no polar shift": {"r²SCAN+rVV10": 12.11, "r²SCAN": 18.55, "PBEsol": 11.43, "LDA": 0.08}, "with the cell's two metals shifted opposite ways": {"r²SCAN+rVV10": -18.07, "r²SCAN": -20.44, "PBEsol": -15.14, "LDA": -5.82}, "with the metals paired across the other halogen, from a polar start": {"r²SCAN+rVV10": 609.43, "r²SCAN": 610.39, "PBEsol": 542.25, "LDA": 554.4}}, "reversal_with_the_lattice_held": {"barrier_meV_per_cell": {"r²SCAN+rVV10": 10.35, "r²SCAN": 16.6, "PBEsol": 9.94, "HSE06": 24.79}, "deeper_well": "In r²SCAN+rVV10, r²SCAN and PBEsol this path passes through a deeper well, out of which the climb is greater than the barrier.", "methods_agree_that_the_top_is_above_the_polar_form": "yes", "route": {"r²SCAN+rVV10": "By the form with the cell's two metals shifted opposite ways, with a top on each side of that.", "r²SCAN": "By the form with the cell's two metals shifted opposite ways, with a top on each side of that.", "PBEsol": "By the form with the cell's two metals shifted opposite ways, with a top on each side of that."}, "r²SCAN+rVV10_path": {"note": "The second half is the first one's image.", "distance_over_all_atoms_A": [0.0, 0.04, 0.08, 0.12, 0.2, 0.26], "energy_meV_per_cell": [0.0, 2.0, 6.6, 10.3, 0.2, -4.7], "polar_shift_A": [0.1, 0.1, 0.08, 0.06, 0.01, 0.0], "bonds_at_the_top_A": ["Nb: 1 O at 1.82, 1 O at 2.04, 2 F at 2.10, 2 Cl at 2.43", "Nb: 1 O at 1.92, 1 O at 1.94, 2 F at 2.10, 2 Cl at 2.43"], "largest_force_left_at_the_top_eV_per_A": 0.011}}, "other_forms_in_larger_cells": {"search": "The learned potential PET-MAD relaxed 96 shaken starts in cells of 1×1, 2×1 and 1×2, on the polar form's lattice. r²SCAN+rVV10 then roughly relaxed its lowest other forms, which can lead back to one that is listed above.", "r²SCAN+rVV10": [{"cell": "2×1", "energy_over_the_polar_form_meV_per_cell": -5.0, "space_group_within_0.1_A": "P2/m", "size_of_its_step_V": 0.0, "thickness_A": 3.9}, {"cell": "2×1", "energy_over_the_polar_form_meV_per_cell": -5.0, "space_group_within_0.1_A": "P2/m", "size_of_its_step_V": 0.0, "thickness_A": 3.9}]}, "r²SCAN+rVV10_structure_relaxed_from_a_polar_start": {"cell_A": [[3.8546, 0.0, 0.0], [0.0, 6.2274, 0.0], [0.0, 0.0, 18.0]], "fractional_positions": {"Nb": "0.0353 0.7663 0.5000; 0.0353 0.2337 0.5000", "O": "0.5082 0.7524 0.5000; 0.5082 0.2476 0.5000", "Cl": "0.0079 0.0000 0.6082; 0.0079 0.0000 0.3918", "F": "0.9995 0.5000 0.5713; 0.9995 0.5000 0.4287"}}, "run_times": ["r²SCAN+rVV10 relaxation in VASP, 6 runs (8 atoms): 459 to 2,842 s each on 16 vCPUs (AMD EPYC, Intel Xeon).", "r²SCAN+rVV10 single point and bands in VASP (8 atoms): 327 s on 32 vCPUs (AMD EPYC).", "r²SCAN+rVV10 relaxation in VASP, 10 runs (8 to 16 atoms): 338 to 2,651 s each on 32 vCPUs (AMD EPYC, Intel Xeon).", "r²SCAN+rVV10 elastic band in VASP, 3 runs (8 atoms): 1,909 to 2,242 s each on 32 vCPUs (AMD EPYC).", "r²SCAN+rVV10 Berry phases in VASP (8 atoms): 1,070 s on 32 vCPUs (AMD EPYC).", "r²SCAN relaxation in VASP, 5 runs (8 atoms): 676 to 3,827 s each on 16 vCPUs (AMD EPYC, Intel Xeon).", "r²SCAN single point and bands in VASP (8 atoms): 343 s on 32 vCPUs (AMD EPYC).", "r²SCAN relaxation in VASP, 6 runs (8 to 16 atoms): 312 to 1,675 s each on 32 vCPUs (AMD EPYC, Intel Xeon).", "r²SCAN elastic band in VASP, 2 runs (8 atoms): 2,133 to 2,870 s each on 32 vCPUs (AMD EPYC).", "r²SCAN Berry phases in VASP (8 atoms): 1,010 s on 32 vCPUs (AMD EPYC).", "PBEsol relaxation in VASP, 4 runs (8 atoms): 504 to 1,547 s each on 8 vCPUs (AMD EPYC, Intel Xeon).", "PBEsol single point and bands in VASP (8 atoms): 401 s on 16 vCPUs (AMD EPYC).", "PBEsol single point and bands with spin–orbit coupling in VASP (8 atoms): 1,175 s on 32 vCPUs (AMD EPYC).", "PBEsol relaxation in VASP, 6 runs (8 to 16 atoms): 223 to 1,127 s each on 16 vCPUs (AMD EPYC, Intel Xeon).", "PBEsol elastic band in VASP, 2 runs (8 atoms): 1,142 to 1,819 s each on 32 vCPUs (AMD EPYC, Intel Xeon).", "PBEsol Berry phases in VASP (8 atoms): 709 s on 16 vCPUs (AMD EPYC).", "LDA relaxation in VASP, 4 runs (8 atoms): 182 to 1,208 s each on 8 vCPUs (AMD EPYC, Intel Xeon).", "LDA single point and bands in VASP (8 atoms): 398 s on 16 vCPUs (AMD EPYC).", "LDA relaxation in VASP, 3 runs (8 atoms): 637 to 1,217 s each on 16 vCPUs (AMD EPYC).", "HSE06 single point in VASP, 4 runs (8 atoms): 829 to 942 s each on 32 vCPUs (AMD EPYC).", "r²SCAN+rVV10 single points with spin in VASP (8 atoms): 1,355 s on 32 vCPUs (AMD EPYC).", "r²SCAN+rVV10 single points with spin in VASP (8 atoms): 1,172 s on 16 vCPUs (AMD EPYC).", "HSE06 Berry phases in VASP (8 atoms): 1,379 s on 16 vCPUs (AMD EPYC).", "a search for other forms with the learned potential PET-MAD (16 atoms): 69 s on 16 vCPUs (AMD EPYC).", "r²SCAN+rVV10 single points in VASP (16 atoms): 2,119 s on 32 vCPUs (Intel Xeon)."]}